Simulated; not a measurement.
{"fragment": "SiHN(C(CH3)(NCH3))(CH3)", "formula": "SiC4H10N2", "face": "CoSi₂(111)", "about": "Part of a network of reactions for the thermal atomic layer deposition of CoSi2 on itself. The slab was cut from the crystal at rev-vdW-DF2's lattice (a = 5.349 Å), and is 10.7 Å thick, with its lowest 50% of atoms held and Si outermost. In rev-vdW-DF2 it had the lowest surface energy of 18 endings of 9 low-index faces that aren't polar, each in its smallest cell, at chemical potentials midway between those of the film's equilibria with its two neighbouring solids. In rev-vdW-DF2's tests of this slab with Cl, CO and an adatom, a finer k-mesh than the energies' moved an energy of adsorption by up to 0.02 eV (1.6%), a wider cell (where the site was the same) by 0.01 eV (1.2%), and more held layers by 0.09 eV (7.5%), where the percentages are of those energies' mean size.", "method": "Plane-wave PAW DFT. rev-vdW-DF2 made the structures and vibrations, from starts that learned potentials proposed, and r²SCAN+rVV10, optB88-vdW and RPBE are single points on those structures. optB88-vdW is close kin to rev-vdW-DF2, so their agreement shows little, and RPBE has no dispersion, so it binds large fragments too weakly. A star marks what is adsorbed. Each fragment is alone in its cell on a clean face, where a film that grows is crowded and rough. Energies are electronic, with no zero-point energy unless they say so. The slab is Co36Si72, with its lowest 54 atoms held, in a cell of 1.12 nm² by 27.5 Å, with a dipole correction. Its k-mesh is 2×2 shifted for structures and 3×3 shifted for energies, which are extrapolated from a Gaussian smearing of 0.2 eV. Each energy had a search for lower electronic states. rev-vdW-DF2's also tested for a magnet, and the other methods have spin only where it found one. Free molecules and solids were relaxed in rev-vdW-DF2 too, in cells and meshes of their own, and each method has one cutoff for them and the slab. Atoms count as bonded within 1.22 times the sum of their covalent radii plus 0.1 Å, and hollows of different stacking aren't told apart. Wavenumbers are with the slab held still, so by the reduced mass the stretch of a bond to one of its atoms is too low, by up to about half where that atom is much the lighter.", "search": "The learned potential PET-MAD relaxed 112 starts, which were made by docking it at random sites. It then tried 96 changes to the lowest. Another learned potential relaxed 144 more starts. DFT relaxed 4 of the proposed structures.", "known_errors": ["Against 9 binding energies of H, O and small molecules on Ru, Rh and Ir, derived from measurements, the mean absolute error was 0.33 eV (29% of the mean size) in rev-vdW-DF2, 0.49 (43%) in r²SCAN+rVV10, 0.33 (29%) in optB88-vdW and 0.29 (25%) in RPBE. In rev-vdW-DF2, all of them were too strong. RPBE's error is mostly that of NH₃ and two alkanes, which it binds too weakly or not at all. In rev-vdW-DF2, 7 differences between them of over 0.2 eV (0.61 on average) were 25% off, and 100% had the right sign. So rev-vdW-DF2 missed our pass mark (0.2 eV and 25%, with differences under 50% off and 85% right in sign). Trends between faces are barely tested. No measured case had a halogen, a precursor or a large ligand, or was on Mo or a compound.", "A random 75 early fragments were searched again, about three times as hard and from another seed. In rev-vdW-DF2 that found a state over 0.1 eV lower (3% of a mean formation energy) in 6 of them, by at most 0.8 eV. The larger ones among them had had about 50 to 65 starts on PET-MAD, where later ones have 112."], "first_starts_that_became_something_else_on_PET-MAD": {"[CH3][N]1[SiH]2[N]([CH3])[C]12[CH3]*": 12, "Me-amd* + SiH*": 5, "cyclo[C(CH3)(NCH3)N(CH3)SiH]*": 2, "cyclo[C(CH3)(NCH3)N(CH3)Si]* + H*": 1, "others": 1}, "formation_energy_eV": {"reaction": "4 CH4(g) + 2 NH3(g) + SiH4(g) → SiHN(C(CH3)(NCH3))(CH3)* + 8 H2(g)", "rev-vdW-DF2": 2.3, "r²SCAN+rVV10": 2.56, "optB88-vdW": 2.28, "RPBE": 4.56, "range": "2.28 eV, 78% of their mean size (0.28 eV without RPBE)", "signs": "agree"}, "in_rev-vdW-DF2": {"bonded": "N to 1 Si; Si to 1 Co and 1 Si", "bonds_to_the_slab_Å": {"N5–Si(s)": [1.9], "Si16–Co(s)": [2.2], "Si16–Si(s)": [2.31]}, "own_bonds_Å": {"C1–N5": 1.47, "N5–C6": 1.34, "C6–C7": 1.5, "C6–N11": 1.33, "N11–C12": 1.47, "N11–Si16": 1.83, "Si16–H17": 1.5}, "bader_charge_e": -0.09, "bader_charges_e": {"C1": 0.31, "N5": -1.36, "C6": 1.03, "C7": 0.01, "N11": -1.42, "C12": 0.32, "Si16": 1.4}, "work_function_eV": {"clean": 5.15, "with_it": 3.54}, "d_band_centre_of_the_bonded_atoms_when_clean_eV": -1.26, "largest_move_of_a_slab_atom_Å": 0.23, "poses_and_their_eV_above_it_on_the_structures_mesh": [["N to 1 Si; Si to 1 Co and 1 Si", 0.0], ["N to 1 Co and 1 Si; C to 1 Si; Si to 1 Co and 2 Si", 0.24], ["N to 1 Co and 1 Si; Si to 1 Co and 2 Si", 0.28], ["N to 1 Si (×2); C to 1 Co; Si to 1 Co and 2 Si", 0.68]], "structure_Å": "C1 0.00 0.00 2.58; H2 0.02 0.00 3.68; H3 0.49 0.92 2.20; H4 -1.05 0.01 2.25; N5 0.62 -1.22 2.06; C6 1.66 -1.72 2.74; C7 2.48 -0.86 3.65; H8 2.26 -1.05 4.71; H9 3.55 -1.08 3.49; H10 2.32 0.20 3.43; N11 1.98 -3.01 2.59; C12 3.14 -3.58 3.29; H13 4.08 -3.24 2.84; H14 3.12 -3.32 4.36; H15 3.10 -4.67 3.19; Si16 0.99 -4.16 1.57; H17 0.42 -5.05 2.64; Si(s) 0.41 -1.60 0.20; Co(s) 0.40 -3.78 -0.51; Si(s) 2.44 -5.04 0.00"}, "run_times": ["a search for a fragment's poses with the learned potential PET-MAD (125 atoms): 1,309 s on 16 vCPUs (AMD EPYC).", "relaxations with a learned potential, and not DFT (125 atoms): 14 s on one shared H100.", "rev-vdW-DF2 relaxation of a slab, 5 runs (108 to 125 atoms): 32 to 282 s each on 16 vCPUs (AMD EPYC, Intel Xeon).", "rev-vdW-DF2 single point on a slab, with a search for lower electronic states, 3 runs (108 to 125 atoms): 19 to 455 s each on 16 vCPUs (AMD EPYC, Intel Xeon).", "r²SCAN+rVV10 single point on a slab, with a search for lower electronic states, 2 runs (108 to 125 atoms): 115 to 238 s each on 16 vCPUs (AMD EPYC).", "optB88-vdW single point on a slab, with a search for lower electronic states, 2 runs (108 to 125 atoms): 45 to 100 s each on 16 vCPUs (AMD EPYC).", "RPBE single point on a slab, with a search for lower electronic states, 2 runs (108 to 125 atoms): 34 to 56 s each on 16 vCPUs (AMD EPYC).", "rev-vdW-DF2 force constants of an adsorbate by finite differences in the DFT code, 3 runs (125 atoms): 521 to 998 s each on 16 vCPUs (AMD EPYC, Intel Xeon)."]}